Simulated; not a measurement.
{"formula": "TlMoBr6", "space_group": "P-1", "property": "Bader charges", "method": {"name": "r²SCAN+U+rVV10 (U = 2.7 eV on Mo), with Bader's analysis of the density", "program": "our DFT code", "known_error": "In our tests on over 100 crystals, our DFT code's and VASP's mean charges of an element differed by 0.01 e in the median, and by about 0.3 e at most, in perchlorates, where our DFT code's match a calculation with all the electrons."}, "notes": ["Sites are numbered by element in the order of the structure's list, and are given only where an element's atoms differ by 0.05 e or more.", "A Bader charge is not an oxidation state: in a salt it's usually smaller, and in an alloy it also counts how the atoms share the space.", "Our own script averages the atoms' charges, and gives any maximum of the density on a bond between two like atoms of a non-metal or metalloid to those atoms.", "The values leave out spin–orbit coupling.", "The remaining notes are on the crystal's structure and ground state.", "r²SCAN+U+rVV10 can choose the wrong magnetic order, or give one to a crystal that really has none."], "caution": "The crystal's structure or ground state is in some doubt; see the notes after the results.", "structure": {"cell": {"a": 6.836, "b": 7.083, "c": 10.045, "alpha": 79.24, "beta": 85.15, "gamma": 78.75}, "sites": [["Tl", "2i", 0.0097, 0.3414, 0.2711], ["Mo", "1a", 0, 0, 0], ["Mo", "1h", 0.5, 0.5, 0.5], ["Br", "2i", 0.1666, 0.7415, 0.4534], ["Br", "2i", 0.1703, 0.6374, 0.0938], ["Br", "2i", 0.1997, 0.9395, 0.7755], ["Br", "2i", 0.2863, 0.1198, 0.094], ["Br", "2i", 0.3508, 0.2274, 0.4224], ["Br", "2i", 0.3552, 0.3984, 0.7463]], "relaxed_in": "r²SCAN+U+rVV10 (U = 2.7 eV on Mo)", "starting_structure": "a calculated one from the Alexandria database"}, "values": {"mean_charges_e": {"Tl": 1.11, "Mo": 1.56, "Br": -0.44}, "charges_of_unlike_sites_e": {"Br1": -0.48, "Br2": -0.46, "Br3": -0.41, "Br4": -0.46, "Br5": -0.43, "Br6": -0.42}, "mean_basin_volumes_Å3": {"Tl": 21.2, "Mo": 15.0, "Br": 32.9}}, "ground_state": {"method": "r²SCAN+U+rVV10", "program": "our DFT code", "energy_above_hull_meV_per_atom": 53, "magnetic_order": "antiferromagnetic"}, "notes_on_the_results": {"notes": ["The remaining notes are on the crystal's structure and ground state.", "The crystal's relaxation began in space group C2/c with 16 atoms in the primitive cell, and didn't keep that symmetry.", "The gap in r²SCAN+U+rVV10 may be too narrow, but a U on Mo or W can also open a gap in a crystal that is really a metal."]}, "run_times": {"this_property": ["Our DFT code, r²SCAN+U+rVV10 single point with Bader charges (32 atoms, 48 k-points, spin-polarised): 99 s on 16 vCPUs (AMD EPYC)."]}}